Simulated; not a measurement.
{"formula": "SrCeAg2F8", "space_group": "Pmmm", "property": "relaxed structure and formation energy", "method": {"name": "r²SCAN", "program": "dft", "known_error": "On oxides and halides in our tests, it missed measured formation enthalpies by 0.07 eV per atom and volumes by 1% on average. Its competing phases and elements may have used any of our builds. Put on one zero, their energies agreed within 0.13 meV per atom in nine of ten, but about one magnetic run in fifty ended in another state."}, "notes": ["A learned potential took the relaxation's first steps, and DFT finished it. No distortion of lower symmetry was looked for, except any that an order of spins or orbitals brings, so the crystal may be unstable against one.", "The hull is built from a list of measured and predicted phases of these elements, in the same method. Most of those were relaxed by a learned potential and then loosely by DFT, which in a few left the potential's cell as it was.", "In our tests the cohesive energies of 22 transition metals missed by 0.4 eV per atom on average, and a compound carries its elements' errors in proportion.", "A label such as F1 counts that element's sites, in the structure's order.", "The formation energy is relative to fcc Ag, fcc Sr (ferromagnetic in r²SCAN, unlike the real metal; the moments lower that metal by about 8 meV per Sr atom), fcc Ce and F₂ molecules.", "Our list of phases has no other structure of this formula, so none was compared.", "r²SCAN puts Cu's and Ag's filled d levels too high, so such a compound's gap is typically 1 to 2 eV too narrow, and can close."], "caution": "Some of these results are doubtful; see the notes after them.", "values": {"formation_energy_eV_per_atom": -3.109, "energy_above_hull_meV_per_atom": 25, "cohesive_energy_eV_per_atom": 4.65, "band_gap_eV": 0.39, "gap_is_direct": true, "least_direct_gap_eV": 0.39, "density_g_per_cm3": 5.36, "volume_Å3_per_atom": 15.37, "magnetic_order": "none", "dimensions_of_bonding": 3, "is_polar": false, "nearest_neighbours_Å": {"Ce–F": 2.22, "Ag–F": 2.39, "Sr–F": 2.44}, "neighbours": {"Ag": "8 F (2 at 2.39, 4 at 2.56 and 2 at 2.68 Å) [AgF₈ cube]", "Sr": "8 F (4 at 2.44 and 4 at 2.58 Å) [SrF₈ cube]", "Ce": "8 F (4 at 2.22 and 4 at 2.36 Å) [CeF₈ cube]", "F1": "2 Ag at 2.39 Å and 2 Sr at 2.44 Å", "F2": "2 Ce at 2.36 Å (116° apart) and 2 Ag at 2.68 Å", "F3": "1 Ce at 2.22 Å, 2 Ag at 2.56 Å and 1 Sr at 2.58 Å"}, "shortest_distances_of_other_pairs_Å": {"Ag–Ag": 3.76, "Ag–Sr": 3.98, "Sr–Sr": 3.99, "Ce–Ce": 3.99}, "lowest_mixture_of_other_formulas": [{"formula": "SrCeF6", "space_group": "P2_1/m", "share_of_atoms": 0.667, "formation_energy_eV_per_atom": -4.122, "structure_is_from": "our own calculations"}, {"formula": "AgF", "space_group": "P6_3/mmc", "share_of_atoms": 0.333, "formation_energy_eV_per_atom": -1.159, "structure_is_from": "our own calculations"}], "energy_above_that_mixture_meV_per_atom": 25}, "structure": {"cell": {"a": 3.988, "b": 5.766, "c": 8.021}, "sites": [["Ag", "2q", 0, 0, 0.2347], ["Sr", "1f", 0.5, 0.5, 0], ["Ce", "1h", 0.5, 0.5, 0.5], ["F", "2m", 0, 0.2568, 0], ["F", "2n", 0, 0.2822, 0.5], ["F", "4v", 0.5, 0.2716, 0.2768]], "relaxed_in": "r²SCAN", "before_relaxation": {"source": "a calculated one from the Alexandria database", "space_group": "Pmmm", "cell": {"a": 4.028, "b": 5.895, "c": 8.137}, "sites": [["Ag", "2q", 0, 0, 0.2337], ["Sr", "1f", 0.5, 0.5, 0], ["Ce", "1h", 0.5, 0.5, 0.5], ["F", "2m", 0, 0.2592, 0], ["F", "2n", 0, 0.2866, 0.5], ["F", "4v", 0.5, 0.2751, 0.2786]]}}, "notes_on_the_results": {"notes": ["With a gap as narrow as this crystal's, r²SCAN can put the wrong valley lowest, as it does in Ge.", "Through its 8 F, Ag shares edges with 4 Ag, 4 Sr and 4 Ce. Through its 8 F, Sr shares edges with 8 Ag, 2 Sr and 2 Ce. Through its 8 F, Ce shares edges with 8 Ag, 2 Sr and 2 Ce.", "The AgF in the mixture lies 20 meV per atom below a measured form, which is in space group Fm-3m (COD 9008598).", "No lower state came from starting with parallel or opposed spins.", "The band gap is direct, at the zone-boundary point k = (0.5, 0, 0). The conduction bands are as low at the zone-boundary point k = (0.5, 0.5, 0), to within 0.01 eV. Here k is in the reciprocal axes of the conventional cell."]}, "run_times": {"relaxation_and_ground_state": ["The learned potential PET-MAD, first guess at the structure, which DFT may not use (12 atoms): 16 s on 4 vCPUs (AMD EPYC).", "r²SCAN single point, 5 runs (12 atoms): from 11 s (105 k-points, light settings) to 36 s (256 k-points) on 4 vCPUs (Intel Xeon), summing to 2.0 min.", "r²SCAN relaxation (12 atoms, 108 k-points, 5 steps): 9 s on 16 vCPUs (Intel Xeon).", "r²SCAN single point (12 atoms, 105 k-points, spin-polarised, light settings): 62 s on 4 vCPUs (Intel Xeon).", "r²SCAN single point with band energies (12 atoms, 120 k-points, bands at 139 k-points): 12 s on 16 vCPUs (Intel Xeon).", "r²SCAN single point with band energies (12 atoms, 120 k-points, bands at 12 k-points): 27 s on 4 vCPUs (Intel Xeon).", "Together these used 21 vCPU-minutes."]}}